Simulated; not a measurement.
{"step": "CH3C* → CH2C* + H*", "face": "NiSi₂(111)", "about": "Part of a network of reactions for the thermal atomic layer deposition of NiSi2 on itself. The slab was cut from the crystal at rev-vdW-DF2's lattice (a = 5.437 Å), and is 10.9 Å thick, with its lowest 50% of atoms held and Si outermost. In rev-vdW-DF2 it had the lowest surface energy of 18 endings of 9 low-index faces that aren't polar, each in its smallest cell, at chemical potentials midway between those of the film's equilibria with its two neighbouring solids. In rev-vdW-DF2's tests of this slab with Cl, CO and an adatom, a finer k-mesh than the energies' moved an energy of adsorption by up to 0.02 eV (2.5%), a wider cell (where the site was the same) by 0.009 eV (1.1%), and more held layers by 0.01 eV (1.2%), where the percentages are of those energies' mean size.", "method": "Plane-wave PAW DFT in our DFT code. rev-vdW-DF2 made the structures and vibrations, from starts that learned potentials proposed, and r²SCAN+rVV10, optB88-vdW and RPBE are single points on those structures. optB88-vdW is close kin to rev-vdW-DF2, so their agreement shows little, and RPBE has no dispersion, so it binds large fragments too weakly. A star marks what is adsorbed. Each fragment is alone in its cell on a clean face, where a film that grows is crowded and rough. Energies are electronic, with no zero-point energy unless they say so. The slab is Ni36Si72, with its lowest 54 atoms held, in a cell of 1.15 nm² by 27.5 Å, with a dipole correction. Its k-mesh is 2×2 shifted for structures and 3×3 shifted for energies, which are extrapolated from a Gaussian smearing of 0.2 eV. Each energy had a search for lower electronic states. rev-vdW-DF2's also tested for a magnet, and the other methods have spin only where it found one. Wavenumbers are with the slab held still, so by the reduced mass the stretch of a bond to one of its atoms is too low, by up to about half where that atom is much the lighter. Reactants and products are each at their lowest found, and apart, from runs that aren't among those timed here. Atoms count as bonded within 1.22 times the sum of their covalent radii plus 0.1 Å, and hollows of different stacking aren't told apart.", "search": "The learned potential PET-MAD began 18 scans and 40 guesses with the bonds half made, and refined the lowest, which it also tried at 24 other places. Another learned potential climbed from 32 copies of the lowest tops. DFT tried 1 of the lowest paths, and a lower one may exist. Moves between sites and conformers are taken to be faster than the step. One calculator jumped between all these structures, which is the likely cause of any warning on its trajectory's energy.", "known_errors": ["Against 15 barriers of small molecules on Ru, Rh, Ir and NiAl, derived from measurements (three are those of functionals that match molecular beams, one of them RPBE), the mean absolute error was 0.41 eV (46% of the mean size) in rev-vdW-DF2, 0.50 (55%) in r²SCAN+rVV10, 0.35 (39%) in optB88-vdW and 0.16 (18%) in RPBE. On average rev-vdW-DF2 put the 7 from the gas 0.56 eV (77%) too low, the 5 splittings on the surface 0.29 eV (31%) too low and the 3 recombinations 0.28 eV (22%) too high. In rev-vdW-DF2, 29 differences between them of over 0.2 eV (0.87 on average) were 58% off, and 86% had the right sign. So rev-vdW-DF2 missed our pass mark (0.2 eV and 25%, with differences under 50% off and 85% right in sign). RPBE met it. Trends between faces are barely tested. No measured case had a halogen, a precursor or a large ligand, or was on Mo or a silicide.", "A random 162 steps were searched again on PET-MAD alone, about three times as hard and from another seed. In rev-vdW-DF2 its top was over 0.1 eV lower (about 14% of a typical barrier) in 24, and that much higher in 11. Only 10 of the lower ones were converged saddles that lead to the products, and those were at most 0.5 eV lower.", "As a test of the program alone, VASP made r²SCAN+rVV10 single points on the same structures for 1099 steps of smaller fragments without spin. Its barriers differed from our DFT code's by a mean 0.004 eV (0.6% of their mean size), and by at most 0.03."], "outcome": "The top is a saddle that was converged on DFT's forces, with a negative curvature along its mode. DFT relaxations from its two sides gave the structures before and after it. Those could stop at 0.05 eV/Å, so either may be a shelf and no true minimum.", "top_above_the_reactants_eV": {"rev-vdW-DF2": 0.97, "r²SCAN+rVV10": 0.96, "optB88-vdW": 1.0, "RPBE": 1.07, "range": "0.11 eV, 11% of their mean size (0.04 eV without RPBE)"}, "reaction_energy_eV": {"rev-vdW-DF2": -0.01, "r²SCAN+rVV10": -0.16, "optB88-vdW": -0.01, "RPBE": 0.06, "range": "0.22 eV, of values near zero (0.15 eV without RPBE)", "signs": "differ, but only by RPBE's"}, "rates": {"about": "By transition-state theory, at kT/h over the highest in free energy of the top and the two sides, with no tunnelling, diffusion or count of equivalent paths. Where two fragments meet, a constant is per site, and is to be multiplied by both coverages. The adsorbate's atoms vibrate harmonically on a rigid slab, with imaginary modes and those under 50 cm⁻¹ raised to that, which understates the entropy of what is loosely bound.", "°C": [200, 300, 400], "forward": {"rev-vdW-DF2_zero_point_change_to_the_top_eV": -0.17, "rev-vdW-DF2_prefactor_over_the_top_at_300_°C_per_s": "4.6e+12", "log10_rate_constant_per_s": {"rev-vdW-DF2": [4.0, 5.6, 6.7], "r²SCAN+rVV10": [4.2, 5.7, 6.8], "optB88-vdW": [3.8, 5.4, 6.5], "RPBE": [3.0, 4.8, 6.0], "range": [1.2, 0.9, 0.8], "range_without_RPBE": [0.4, 0.3, 0.3]}}, "backward": {"rev-vdW-DF2_zero_point_change_to_the_top_eV": -0.06, "rev-vdW-DF2_prefactor_over_the_top_at_300_°C_per_s": "1.4e+13", "log10_rate_constant_per_s": {"rev-vdW-DF2": [3.2, 5.0, 6.3], "r²SCAN+rVV10": [1.8, 3.8, 5.3], "optB88-vdW": [3.0, 4.8, 6.1], "RPBE": [3.1, 4.9, 6.1], "range": [1.4, 1.2, 1.0], "range_without_RPBE": [1.4, 1.2, 1.0]}}}, "in_rev-vdW-DF2": {"apart": {"CH3C*": "C to 1 Ni and 2 Si", "CH2C*": "C to 1 Ni and 2 Si; C to 1 Si", "H*": "H to 1 Si"}, "along_the_path": {"before": {"eV_against_the_top_on_the_structures_mesh": -0.84, "parting_C2–H3_Å": 1.1, "bonded": "C to 1 Ni and 2 Si"}, "top": {"eV_against_the_top_on_the_structures_mesh": 0.0, "parting_C2–H3_Å": 1.61, "bonded": "C to 1 Ni and 2 Si; H to 1 Si"}, "after": {"eV_against_the_top_on_the_structures_mesh": -0.34, "parting_C2–H3_Å": 2.83, "bonded": "C to 1 Ni and 2 Si; H to 1 Si"}}, "at_the_top": {"bonds_to_the_slab_Å": {"C1–Si(s)": [1.96, 1.96], "C1–Ni(s)": [2.11], "H3–Si(s)": [1.61]}, "own_bonds_Å": {"C1–C2": 1.41, "C2–H4": 1.1, "C2–H5": 1.1}, "bader_charge_e": -1.63, "bader_charges_e": {"C1": -1.29, "C2": -0.04, "H3": -0.4, "H4": 0.05, "H5": 0.05}, "work_function_eV": {"clean": 4.74, "with_it": 4.46}, "d_band_centre_of_the_bonded_atoms_when_clean_eV": -2.67, "largest_move_of_a_slab_atom_Å": 0.3, "wavenumbers_cm-1": "972i 194 243 377 393 422 507 884 958 1030 1198 1420 1505 2985 3059", "structure_Å": "C1 0.00 0.00 1.03; C2 0.81 -0.47 2.09; H3 2.09 -1.21 1.46; H4 1.44 0.23 2.65; H5 0.52 -1.36 2.65; Ni(s) 0.59 -0.34 -0.97; Si(s) 0.36 1.72 0.15; Si(s) -1.30 -1.17 0.15; Si(s) 2.52 -1.45 -0.08"}}, "run_times": ["a search for a fragment's poses with the learned potential PET-MAD (113 atoms): 195 s on 16 vCPUs (AMD EPYC).", "a search for a step's saddles with the learned potential PET-MAD (113 atoms): 1,505 s on 16 vCPUs (AMD EPYC).", "rev-vdW-DF2 search for a saddle and its ends in our DFT code, with the learned potential PET-MAD choosing the steps (113 atoms): 595 s on 16 vCPUs (AMD EPYC).", "rev-vdW-DF2 relaxation of a slab in our DFT code (108 atoms): 33 s on 16 vCPUs (AMD EPYC).", "rev-vdW-DF2 single point on a slab in our DFT code, with a search for lower electronic states, 3 runs (108 to 113 atoms): 26 to 490 s each on 16 vCPUs (AMD EPYC).", "r²SCAN+rVV10 single point on a slab in our DFT code, with a search for lower electronic states, 2 runs (108 to 113 atoms): 128 to 314 s each on 16 vCPUs (AMD EPYC).", "optB88-vdW single point on a slab in our DFT code, with a search for lower electronic states, 2 runs (108 to 113 atoms): 47 to 92 s each on 16 vCPUs (AMD EPYC).", "RPBE single point on a slab in our DFT code, with a search for lower electronic states, 2 runs (108 to 113 atoms): 40 to 45 s each on 16 vCPUs (AMD EPYC).", "searches for saddles and their ends with a learned potential, and not DFT (113 atoms): 19 s on one shared H100.", "rev-vdW-DF2 force constants of an adsorbate by finite differences in our DFT code (113 atoms): 673 s on 16 vCPUs (AMD EPYC)."]}